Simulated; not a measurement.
{"subject": "A step of wet etching: the Si–Si bond of SiF₂–Si on an edge of a ten-atom cage cut from silicon and capped with H, as on a (100) face, attacked in water by NH₂O⁻, with 3 further water molecules", "context": "The cluster is a free molecule that stands for one site of silicon, with no lattice to hold it. The etchant is met in alkalis with hydroxylamine. Clusters and etchants are crossed systematically, so this needn't be a workable etch, and one step's rate isn't a film's etch rate.", "cluster_smiles": "F[Si:1]1(F)[SiH]2[SiH2][SiH]3[SiH2][SiH]([SiH2]2)[SiH2][SiH:2]1[SiH2]3", "etchant_smiles": "[O-:3]N", "numbered_atoms": "1 is the centre, 2 leaves it, and 3 or an atom like it attacks. Protons on N, O, S and halogens are free to move, so the names are of the starting forms.", "total_charge": -1, "method": {"search": "A learned potential (OrbMol-v2), with a correction for the solvent that we fitted to DFT, searched at random for the complexes, intermediates and saddles, with protons passing directly or by way of the other molecules. It kept only paths on which the named etchant breaks the named bond, though a water may bind the centre too, and which leave the cluster's other bonds whole. So an attack by another of the molecules, on another bond or on a capping group may be faster. Most of that search ran on a quicker network that we taught to copy the potential, which then refined the lowest. All structures are closed shells, so no path by way of radicals, or of the solid's own electrons and holes, was searched.", "structures_and_vibrations": "B3LYP-D4 in PySCF, in a C-PCM continuum of water with SMD's radii (but at least 2 Å for metals), then converged the lowest candidates, followed each saddle downhill to both its ends by relaxations in short steps, and gave the vibrations, by differences of its forces. Its basis is def2-SVP on H to F, and def2-TZVP on heavier atoms without the main groups' f functions, with diffuse functions on N, chalcogens and halogens. Every structure, vibration and energy here is from DFT or beyond. ", "energies": "Final energies are single points by PySCF, in the def2-TZVPD basis with density fitting, in SMD's continuum of water at 25 °C, with SMD18's radii for Br and I and at least 2 Å for each metal. Elements past Kr have def2's scalar-relativistic core potentials, and there is no other relativity, no spin–orbit coupling and no counterpoise correction. The second continuum is C-PCM, with 1.2 times the van der Waals radii (1.32 Å for H, and at least 2.4 Å for metals) and no surface tensions. The values in a vacuum are on the same structures. There most ions with two or more negative charges don't bind their last electrons, which only the basis holds in.", "charges_and_bond_orders": "Charges, Wiberg's bond orders (both in intrinsic atomic orbitals) and frontier levels are ωB97M-V's in SMD. Atoms are numbered by their lines in that point's own structure, and angles are in degrees.", "free_energies": "A free energy adds to each method's energy the zero-point and thermal terms of a rigid rotor and harmonic oscillator, with Grimme's free-rotor entropy for soft modes, at 1 mol/L. Each state is the lowest arrangement that was found for it, with no symmetry number or entropy of conformers, so values are for one bond. Changes of conformer and of hydrogen bonds, the moves of protons away from an intermediate's centre or within the reactants' and products' complexes, and a metal's uptake of water are all taken to be fast.", "barriers_and_rates": "The barrier is the largest rise in free energy along the path, from the separate reactants, their complex, or any intermediate that is reached before that rise's top. B3LYP-D4, with estimated thermal terms, judges which minima off the path are so reached. But where such a minimum seemed deep enough to raise the barrier, and its way in lay within about 30 kJ/mol of that top, ωB97M-V at 25 °C settles it for all methods. Every method's barrier is along the path that is lowest by ωB97M-V, which needn't be its own lowest. Rates are Eyring's, with no tunnelling or recrossing. The continuum is that of pure water at 25 °C at every temperature, which is a rough stand-in for a hot or concentrated bath, and its own entropy is counted in the energy. Bringing molecules together costs a gas's entropy here, so a barrier from the separate reactants probably grows too fast with temperature, by roughly 15 kJ/mol in 100 K, and these rates give no reliable activation energy."}, "known_errors": "These calculations missed their check against measurements, in every method. On 31 measured rates of molecules in water, ωB97M-V's barriers are 13 kJ/mol (17%) off on average, which is over a hundredfold in rate. It orders 49 of 53 clearly different pairs of molecules' rates rightly, but its differences are about as far off as the measured ones are large. Against 19 etch rates of Si, Ge and their compounds, each taken as one site's barrier, it's 27 kJ/mol (30%) off, and orders only 16 of 21 clear pairs rightly, so it doesn't predict selectivities. Its 22 activation energies are 30 kJ/mol (51%) too low on average. No molecule tested an oxidation, fluoride's attack on Si, or any bond of Si or Ge but Si–O, and nothing tested HfO₂, ZrO₂, a low-k film or any III–V compound but AlN. For Si–Si and Si–H bonds, ωB97M-V's barriers are 4 kJ/mol (5%) off on average against five etch rates of silicon, in baths with no oxidant. In our own tests, three new searches in place of the one, with an earlier and less thorough way of following them up, moved 102 barriers by 4 kJ/mol (6%) on average, 13 of them by over 10, and by at most 26. Converging and vibrating the structures again in a triple-zeta basis on every atom moved 21 smaller cases' barriers by 1.2 kJ/mol (1.4%) on average, and by at most 4. The forces leave out the grid's response. Adding it, on a finer grid, moved 34 structures' free energies by 0.3 kJ/mol on average (0.4% of a typical barrier), and by at most 3.", "separate_reactants": {"about": "The zero of every level is the cluster alone at 1 mol/L, and the etchant together with its waters at 1 mol/L, each in the continuum. The etchant's waters are arranged as in a further search, for forms with fewer hydrogen bonds, whose softer vibrations lower the free energy. ", "cluster": {"centre": "Si2", "centre's_charge": 1.21, "centre's_neighbours": [{"atoms": "Si2–Si11", "group": "SiH(Si)(Si), which leaves", "length_ang": 2.346, "bond_order": 0.93, "charge": -0.04}, {"atoms": "Si2–F1", "group": "F", "length_ang": 1.63, "bond_order": 0.63, "charge": -0.58, "hydrogen_bonds_accepted": 0, "angle_from_the_leaving_atom": 110}, {"atoms": "Si2–F3", "group": "F", "length_ang": 1.63, "bond_order": 0.63, "charge": -0.58, "hydrogen_bonds_accepted": 0, "angle_from_the_leaving_atom": 110}, {"atoms": "Si2–Si4", "group": "SiH(Si)(Si)", "length_ang": 2.348, "bond_order": 0.93, "charge": -0.04, "angle_from_the_leaving_atom": 115}], "highest_filled_eV": -9.272, "lowest_empty_eV": 0.209}, "etchant_with_its_waters": {"molecules": "H₂NO⁻ + 3 H₂O", "highest_filled_eV": -8.154, "imaginary_modes_counted_as_real_per_cm": ["20i"]}}, "mechanism": "associative: the centre takes a new group, and the bond breaks afterwards", "lowest_path_found": [{"point": "held point 1", "what": "No lower saddle was found for this part, in which Si2–O13 forms. In its place this is the structure relaxed with Si2–O13 held apart, from which DFT falls to the bonded side when it's let go.", "force_left_on_that_bond_eV_per_ang": 0.12, "free_energy_at_25_C_kJ_per_mol": {"ωB97M-V": 32.8, "PBE0-D3(BJ)": 40.6, "r²SCAN-D4": 33.1, "LC-ωPBE-D3(BJ)": 37.9, "ωB97M-V in C-PCM": 42.4}, "energy_without_thermal_terms_by_ωB97M-V_kJ_per_mol": -38.9, "centre": "Si2", "centre's_charge": 1.19, "centre's_neighbours": [{"atoms": "Si2–Si11", "group": "SiH(Si)(Si), which leaves", "length_ang": 2.342, "bond_order": 0.93, "charge": -0.01}, {"atoms": "Si2–F1", "group": "F", "length_ang": 1.641, "bond_order": 0.6, "charge": -0.59, "hydrogen_bonds_accepted": 0, "angle_from_the_leaving_atom": 105}, {"atoms": "Si2–F3", "group": "F", "length_ang": 1.63, "bond_order": 0.63, "charge": -0.56, "hydrogen_bonds_accepted": 0, "angle_from_the_leaving_atom": 116}, {"atoms": "Si2–Si4", "group": "SiH(Si)(Si)", "length_ang": 2.345, "bond_order": 0.93, "charge": -0.03, "angle_from_the_leaving_atom": 115}, {"atoms": "Si2–O13", "group": "O(N)", "length_ang": 3.366, "bond_order": 0.03, "charge": -0.65, "hydrogen_bonds_accepted": 2, "angle_from_the_leaving_atom": 72}]}, {"point": "intermediate 1", "what": "an adduct", "molecules": "Si₁₀H₁₆NOF₂⁻ + 3 H₂O", "free_energy_at_25_C_kJ_per_mol": {"ωB97M-V": -44.4, "PBE0-D3(BJ)": -31.2, "r²SCAN-D4": -37.4, "LC-ωPBE-D3(BJ)": -36.8, "ωB97M-V in C-PCM": -45.1}, "energy_without_thermal_terms_by_ωB97M-V_kJ_per_mol": -127.3, "centre": "Si2", "centre's_charge": 1.23, "centre's_neighbours": [{"atoms": "Si2–Si11", "group": "SiH(Si)(Si), which leaves", "length_ang": 2.362, "bond_order": 0.88, "charge": -0.04}, {"atoms": "Si2–F1", "group": "F", "length_ang": 1.749, "bond_order": 0.44, "charge": -0.66, "hydrogen_bonds_accepted": 0, "angle_from_the_leaving_atom": 92}, {"atoms": "Si2–F3", "group": "F", "length_ang": 1.753, "bond_order": 0.45, "charge": -0.65, "hydrogen_bonds_accepted": 0, "angle_from_the_leaving_atom": 92}, {"atoms": "Si2–Si4", "group": "SiH(Si)(Si)", "length_ang": 2.365, "bond_order": 0.88, "charge": -0.03, "angle_from_the_leaving_atom": 113}, {"atoms": "Si2–O13", "group": "O(N)", "length_ang": 1.724, "bond_order": 0.66, "charge": -0.61, "hydrogen_bonds_accepted": 1, "angle_from_the_leaving_atom": 123}]}, {"point": "saddle 1", "what": "Between the two ends of its descents, Si2–O17 forms.", "unstable_mode_per_cm": "107i", "that_mode_mostly_changes": ["Si2–O17"], "free_energy_at_25_C_kJ_per_mol": {"ωB97M-V": -12.9, "PBE0-D3(BJ)": 2.3, "r²SCAN-D4": -5.6, "LC-ωPBE-D3(BJ)": -1.0, "ωB97M-V in C-PCM": -11.4}, "energy_without_thermal_terms_by_ωB97M-V_kJ_per_mol": -98.2, "centre": "Si2", "centre's_charge": 1.26, "centre's_neighbours": [{"atoms": "Si2–Si11", "group": "SiH(Si)(Si), which leaves", "length_ang": 2.418, "bond_order": 0.81, "charge": -0.07}, {"atoms": "Si2–F1", "group": "F", "length_ang": 1.719, "bond_order": 0.48, "charge": -0.64, "hydrogen_bonds_accepted": 0, "angle_from_the_leaving_atom": 89}, {"atoms": "Si2–F3", "group": "F", "length_ang": 1.723, "bond_order": 0.48, "charge": -0.6, "hydrogen_bonds_accepted": 1, "angle_from_the_leaving_atom": 160}, {"atoms": "Si2–Si4", "group": "SiH(Si)(Si)", "length_ang": 2.383, "bond_order": 0.85, "charge": -0.05, "angle_from_the_leaving_atom": 103}, {"atoms": "Si2–O13", "group": "O(N)", "length_ang": 1.803, "bond_order": 0.55, "charge": -0.62, "hydrogen_bonds_accepted": 1, "angle_from_the_leaving_atom": 92}, {"atoms": "Si2–O17", "group": "OH₂", "length_ang": 2.399, "bond_order": 0.17, "charge": -0.76, "hydrogen_bonds_accepted": 0, "angle_from_the_leaving_atom": 84}]}, {"point": "intermediate 2", "what": "an adduct", "molecules": "Si₁₀H₁₈NO₂F₂⁻ + 2 H₂O", "free_energy_at_25_C_kJ_per_mol": {"ωB97M-V": -20.0, "PBE0-D3(BJ)": -6.4, "r²SCAN-D4": -15.5, "LC-ωPBE-D3(BJ)": -8.5, "ωB97M-V in C-PCM": -18.7}, "energy_without_thermal_terms_by_ωB97M-V_kJ_per_mol": -106.3, "centre": "Si2", "centre's_charge": 1.31, "centre's_neighbours": [{"atoms": "Si2–Si11", "group": "SiH(Si)(Si), which leaves", "length_ang": 2.449, "bond_order": 0.77, "charge": -0.11}, {"atoms": "Si2–F1", "group": "F", "length_ang": 1.718, "bond_order": 0.48, "charge": -0.64, "hydrogen_bonds_accepted": 0, "angle_from_the_leaving_atom": 89}, {"atoms": "Si2–F3", "group": "F", "length_ang": 1.742, "bond_order": 0.45, "charge": -0.61, "hydrogen_bonds_accepted": 1, "angle_from_the_leaving_atom": 170}, {"atoms": "Si2–Si4", "group": "SiH(Si)(Si)", "length_ang": 2.409, "bond_order": 0.81, "charge": -0.06, "angle_from_the_leaving_atom": 99}, {"atoms": "Si2–O13", "group": "O(N)", "length_ang": 1.816, "bond_order": 0.53, "charge": -0.63, "hydrogen_bonds_accepted": 1, "angle_from_the_leaving_atom": 92}, {"atoms": "Si2–O17", "group": "OH₂", "length_ang": 2.038, "bond_order": 0.32, "charge": -0.71, "hydrogen_bonds_accepted": 0, "angle_from_the_leaving_atom": 88}]}, {"point": "saddle 2", "what": "Between the two ends of its descents, H32 moves from O17 to N14.", "unstable_mode_per_cm": "710i", "that_mode_mostly_changes": ["N14–H32", "O17–H32"], "free_energy_at_25_C_kJ_per_mol": {"ωB97M-V": -24.6, "PBE0-D3(BJ)": -15.6, "r²SCAN-D4": -26.4, "LC-ωPBE-D3(BJ)": -16.0, "ωB97M-V in C-PCM": -23.4}, "energy_without_thermal_terms_by_ωB97M-V_kJ_per_mol": -104.6, "note": "By ωB97M-V, with the thermal terms, it lies under a neighbouring minimum, and so is no barrier from that side.", "centre": "Si2", "centre's_charge": 1.32, "centre's_neighbours": [{"atoms": "Si2–Si11", "group": "SiH(Si)(Si), which leaves", "length_ang": 2.46, "bond_order": 0.75, "charge": -0.12}, {"atoms": "Si2–F1", "group": "F", "length_ang": 1.717, "bond_order": 0.48, "charge": -0.65, "hydrogen_bonds_accepted": 0, "angle_from_the_leaving_atom": 90}, {"atoms": "Si2–F3", "group": "F", "length_ang": 1.748, "bond_order": 0.45, "charge": -0.61, "hydrogen_bonds_accepted": 1, "angle_from_the_leaving_atom": 173}, {"atoms": "Si2–Si4", "group": "SiH(Si)(Si)", "length_ang": 2.423, "bond_order": 0.79, "charge": -0.07, "angle_from_the_leaving_atom": 97}, {"atoms": "Si2–O13", "group": "O(N)", "length_ang": 1.853, "bond_order": 0.49, "charge": -0.62, "hydrogen_bonds_accepted": 1, "angle_from_the_leaving_atom": 92}, {"atoms": "Si2–O17", "group": "OH₂", "length_ang": 1.922, "bond_order": 0.4, "charge": -0.76, "hydrogen_bonds_accepted": 0, "angle_from_the_leaving_atom": 89}], "other_changing_bonds": [{"atoms": "N14–H32", "length_ang": 1.349, "bond_order": 0.37}, {"atoms": "O17–H32", "length_ang": 1.152, "bond_order": 0.48}]}, {"point": "intermediate 3", "what": "an adduct", "molecules": "Si₁₀H₁₈NO₂F₂⁻ + 2 H₂O", "free_energy_at_25_C_kJ_per_mol": {"ωB97M-V": -44.5, "PBE0-D3(BJ)": -32.0, "r²SCAN-D4": -40.4, "LC-ωPBE-D3(BJ)": -29.0, "ωB97M-V in C-PCM": -49.8}, "energy_without_thermal_terms_by_ωB97M-V_kJ_per_mol": -132.9, "centre": "Si2", "centre's_charge": 1.38, "centre's_neighbours": [{"atoms": "Si2–Si11", "group": "SiH(Si)(Si), which leaves", "length_ang": 2.482, "bond_order": 0.71, "charge": -0.1}, {"atoms": "Si2–F1", "group": "F", "length_ang": 1.733, "bond_order": 0.47, "charge": -0.65, "hydrogen_bonds_accepted": 0, "angle_from_the_leaving_atom": 92}, {"atoms": "Si2–F3", "group": "F", "length_ang": 1.756, "bond_order": 0.44, "charge": -0.64, "hydrogen_bonds_accepted": 0, "angle_from_the_leaving_atom": 85}, {"atoms": "Si2–Si4", "group": "SiH(Si)(Si)", "length_ang": 2.453, "bond_order": 0.73, "charge": -0.1, "angle_from_the_leaving_atom": 95}, {"atoms": "Si2–O13", "group": "O(N)", "length_ang": 1.863, "bond_order": 0.46, "charge": -0.63, "hydrogen_bonds_accepted": 0, "angle_from_the_leaving_atom": 90}, {"atoms": "Si2–O17", "group": "OH", "length_ang": 1.779, "bond_order": 0.54, "charge": -0.89, "hydrogen_bonds_accepted": 1, "angle_from_the_leaving_atom": 174}]}, {"point": "held point 2", "what": "No lower saddle was found for this part, in which Si2–Si11 breaks. In its place this is the structure relaxed with Si2–Si11 held apart, from which DFT falls to the bonded side when it's let go.", "force_left_on_that_bond_eV_per_ang": 0.01, "free_energy_at_25_C_kJ_per_mol": {"ωB97M-V": -40.7, "PBE0-D3(BJ)": -17.1, "r²SCAN-D4": -24.0, "LC-ωPBE-D3(BJ)": -6.4, "ωB97M-V in C-PCM": -46.4}, "energy_without_thermal_terms_by_ωB97M-V_kJ_per_mol": -124.8, "centre": "Si2", "centre's_charge": 1.6, "centre's_neighbours": [{"atoms": "Si2–Si11", "group": "SiH(Si)(Si), which leaves", "length_ang": 3.82, "bond_order": 0.05, "charge": -0.4}, {"atoms": "Si2–F1", "group": "F", "length_ang": 1.722, "bond_order": 0.49, "charge": -0.65, "hydrogen_bonds_accepted": 0, "angle_from_the_leaving_atom": 102}, {"atoms": "Si2–F3", "group": "F", "length_ang": 1.676, "bond_order": 0.54, "charge": -0.59, "hydrogen_bonds_accepted": 1, "angle_from_the_leaving_atom": 166}, {"atoms": "Si2–Si4", "group": "SiH(Si)(Si)", "length_ang": 2.361, "bond_order": 0.85, "charge": -0.04, "angle_from_the_leaving_atom": 77}, {"atoms": "Si2–O13", "group": "O(N)", "length_ang": 1.808, "bond_order": 0.51, "charge": -0.63, "hydrogen_bonds_accepted": 0, "angle_from_the_leaving_atom": 72}, {"atoms": "Si2–O17", "group": "OH", "length_ang": 1.68, "bond_order": 0.7, "charge": -0.9, "hydrogen_bonds_accepted": 0, "angle_from_the_leaving_atom": 72}]}, {"point": "intermediate 4", "what": "an intermediate with the bond broken and a new group on the centre", "molecules": "Si₁₀H₁₈NO₂F₂⁻ + 2 H₂O", "free_energy_at_25_C_kJ_per_mol": {"ωB97M-V": -53.1, "PBE0-D3(BJ)": -38.7, "r²SCAN-D4": -49.3, "LC-ωPBE-D3(BJ)": -25.8, "ωB97M-V in C-PCM": -58.1}, "energy_without_thermal_terms_by_ωB97M-V_kJ_per_mol": -143.4, "centre": "Si2", "centre's_charge": 1.61, "centre's_neighbours": [{"atoms": "Si2–Si11", "group": "SiH(Si)(Si), which leaves", "length_ang": 4.28, "bond_order": 0, "charge": -0.42}, {"atoms": "Si2–F1", "group": "F", "length_ang": 1.711, "bond_order": 0.49, "charge": -0.65, "hydrogen_bonds_accepted": 0, "angle_from_the_leaving_atom": 129}, {"atoms": "Si2–F3", "group": "F", "length_ang": 1.664, "bond_order": 0.57, "charge": -0.6, "hydrogen_bonds_accepted": 0, "angle_from_the_leaving_atom": 128}, {"atoms": "Si2–Si4", "group": "SiH(Si)(Si)", "length_ang": 2.351, "bond_order": 0.85, "charge": -0.05, "angle_from_the_leaving_atom": 90}, {"atoms": "Si2–O13", "group": "O(N)", "length_ang": 1.833, "bond_order": 0.49, "charge": -0.62, "hydrogen_bonds_accepted": 0, "angle_from_the_leaving_atom": 59}, {"atoms": "Si2–O17", "group": "OH", "length_ang": 1.669, "bond_order": 0.7, "charge": -0.89, "hydrogen_bonds_accepted": 1, "angle_from_the_leaving_atom": 46}]}, {"point": "saddle 3", "what": "Between the two ends of its descents, H32 moves from N14 to Si11.", "unstable_mode_per_cm": "1131i", "that_mode_mostly_changes": ["N14–H32", "Si11–H32"], "free_energy_at_25_C_kJ_per_mol": {"ωB97M-V": -45.5, "PBE0-D3(BJ)": -34.5, "r²SCAN-D4": -54.4, "LC-ωPBE-D3(BJ)": -24.6, "ωB97M-V in C-PCM": -47.5}, "energy_without_thermal_terms_by_ωB97M-V_kJ_per_mol": -113.7, "centre": "Si2", "centre's_charge": 1.63, "centre's_neighbours": [{"atoms": "Si2–Si11", "group": "SiH(Si)(Si), which leaves", "length_ang": 4.532, "bond_order": 0, "charge": -0.17}, {"atoms": "Si2–F1", "group": "F", "length_ang": 1.711, "bond_order": 0.48, "charge": -0.65, "hydrogen_bonds_accepted": 0, "angle_from_the_leaving_atom": 58}, {"atoms": "Si2–F3", "group": "F", "length_ang": 1.736, "bond_order": 0.46, "charge": -0.66, "hydrogen_bonds_accepted": 0, "angle_from_the_leaving_atom": 119}, {"atoms": "Si2–Si4", "group": "SiH(Si)(Si)", "length_ang": 2.352, "bond_order": 0.85, "charge": -0.08, "angle_from_the_leaving_atom": 81}, {"atoms": "Si2–O13", "group": "O(N)", "length_ang": 1.729, "bond_order": 0.61, "charge": -0.6, "hydrogen_bonds_accepted": 1, "angle_from_the_leaving_atom": 57}, {"atoms": "Si2–O17", "group": "OH", "length_ang": 1.68, "bond_order": 0.71, "charge": -0.92, "hydrogen_bonds_accepted": 0, "angle_from_the_leaving_atom": 145}], "other_changing_bonds": [{"atoms": "Si11–H32", "length_ang": 1.818, "bond_order": 0.57}, {"atoms": "N14–H32", "length_ang": 1.376, "bond_order": 0.36}]}, {"point": "the products' complex", "molecules": "Si₁₀H₁₈NO₂F₂⁻ + 2 H₂O", "free_energy_at_25_C_kJ_per_mol": {"ωB97M-V": -141.7, "PBE0-D3(BJ)": -107.2, "r²SCAN-D4": -126.9, "LC-ωPBE-D3(BJ)": -120.1, "ωB97M-V in C-PCM": -141.9}, "energy_without_thermal_terms_by_ωB97M-V_kJ_per_mol": -223.6, "centre": "Si2", "centre's_charge": 1.62, "centre's_neighbours": [{"atoms": "Si2–Si11", "group": "SiH₂(Si)(Si), which leaves", "length_ang": 4.677, "bond_order": 0, "charge": 0.23}, {"atoms": "Si2–F1", "group": "F", "length_ang": 1.729, "bond_order": 0.47, "charge": -0.66, "hydrogen_bonds_accepted": 0}, {"atoms": "Si2–F3", "group": "F", "length_ang": 1.735, "bond_order": 0.45, "charge": -0.63, "hydrogen_bonds_accepted": 0}, {"atoms": "Si2–Si4", "group": "SiH(Si)(Si)", "length_ang": 2.345, "bond_order": 0.85, "charge": -0.06}, {"atoms": "Si2–O13", "group": "O(N)", "length_ang": 1.697, "bond_order": 0.68, "charge": -0.65, "hydrogen_bonds_accepted": 0}, {"atoms": "Si2–O17", "group": "OH", "length_ang": 1.689, "bond_order": 0.68, "charge": -0.87, "hydrogen_bonds_accepted": 1}]}], "barrier": {"at_25_C_kJ_per_mol": {"ωB97M-V": 32.8, "PBE0-D3(BJ)": 40.6, "r²SCAN-D4": 33.1, "LC-ωPBE-D3(BJ)": 37.9, "ωB97M-V in C-PCM": 42.4}, "range_over_the_methods_kJ_per_mol": 9.6, "that_range_as_percent_of_ωB97M-V's_barrier": 29, "by_ωB97M-V_it_runs": "from the separate reactants to held point 1", "its_parts_by_ωB97M-V_kJ_per_mol": {"energy_in_a_vacuum": -102.4, "the_continuum": 63.5, "zero_point_energy": 9.8, "thermal_enthalpy": -2.1, "minus_T_times_entropy": 64.1}, "the_same_rise_by_the_structures'_B3LYP-D4_kJ_per_mol": 41.4}, "rates": [{"celsius": 25, "barrier_by_ωB97M-V_kJ_per_mol": 32.8, "log10_of_the_rate_per_second_with_1_mol_per_L_of_etchant": {"ωB97M-V": 7.1, "PBE0-D3(BJ)": 5.7, "r²SCAN-D4": 7.0, "LC-ωPBE-D3(BJ)": 6.1, "ωB97M-V in C-PCM": 5.4}, "log10_of_the_dilute_rate_constant_from_the_separate_reactants_by_ωB97M-V_L_per_mol_s": 7.1}, {"celsius": 80, "barrier_by_ωB97M-V_kJ_per_mol": 44.3, "log10_of_the_rate_per_second_with_1_mol_per_L_of_etchant": {"ωB97M-V": 6.3, "PBE0-D3(BJ)": 5.2, "r²SCAN-D4": 6.3, "LC-ωPBE-D3(BJ)": 5.5, "ωB97M-V in C-PCM": 4.9}}], "no_reactants'_complex": "By ωB97M-V at 25 °C, the lowest that was found lies above both the separate reactants and a saddle or held point that leads on from it, so it's left out, and the path starts from the separate reactants.", "net_reaction": {"about": "That bond's reaction with the neutral reagent, between separate molecules in the continuum with no explicit water, each at 1 mol/L but for water, which is pure. Against eight measured equilibria, ωB97M-V's net reactions are 28 kJ/mol (109%) too favourable for the four in which HF replaces a borate's OH, and 6 (47%) off on average for the rest.", "smiles": "F[Si]1(F)[SiH]2[SiH2][SiH]3[SiH2][SiH]([SiH2]2)[SiH2][SiH]1[SiH2]3 + NO >> NO[Si](F)(F)[SiH]1[SiH2][SiH]2[SiH2][SiH2][SiH2][SiH]([SiH2]2)[SiH2]1", "free_energy_at_25_C_kJ_per_mol": {"ωB97M-V": -69.5, "PBE0-D3(BJ)": -45.5, "r²SCAN-D4": -62.5, "LC-ωPBE-D3(BJ)": -51.8, "ωB97M-V in C-PCM": -66.4}, "energy_without_thermal_terms_by_ωB97M-V_kJ_per_mol": -110.1}, "other_saddles_or_held_points": {"about": "These are the structures' own B3LYP-D4 energies, with no thermal terms, above the separate reactants. None is on the paths above.", "list": [{"between": ["intermediate 3", "an adduct"], "is_a_saddle": true, "energy_kJ_per_mol": -74.1, "changing_bonds_ang": ["Si–O 2.52"]}, {"between": ["intermediate 3", "intermediate 1"], "is_a_saddle": true, "energy_kJ_per_mol": -56.3, "changing_bonds_ang": ["Si–O 2.03", "N–H 1.41", "O–H 1.11"]}, {"between": ["the products' complex", "an intermediate with the bond broken and a new group on the centre"], "is_a_saddle": true, "energy_kJ_per_mol": -52.2, "changing_bonds_ang": ["Si–H 1.89", "O–H 1.19"]}, {"between": ["intermediate 1", "an intermediate with the bond broken and a new group on the centre"], "is_a_saddle": false, "energy_kJ_per_mol": -46.7, "changing_bonds_ang": ["Si–Si 4.22"]}, {"between": ["an intermediate with the bond broken and a new group on the centre", "an intermediate with the bond broken and a new group on the centre"], "is_a_saddle": true, "energy_kJ_per_mol": -41.0, "changing_bonds_ang": ["Si–O 2.29"]}, {"between": ["intermediate 1", "an adduct"], "is_a_saddle": true, "energy_kJ_per_mol": -38.4, "changing_bonds_ang": ["Si–O 2.29", "Si–N 1.88"]}]}, "starts_in_the_search": 8593, "doubts": ["Some of these results are doubtful; see the notes after them."], "series": ["A bond on an edge of a ten-atom cage cut from silicon and capped with H, as on a (100) face, in which what changes is the centre's groups", "Si–Si bonds of a centre with F in cages cut from silicon, in which what changes is the site", "SiF₂–Si on an edge of a ten-atom cage cut from silicon and capped with H, as on a (100) face with each etchant"], "structures_ang": {"the separate cluster": ["F -0.947 2.317 -2.902", "Si 0.099 1.956 -1.706", "F 1.223 3.128 -1.841", "Si 1.082 -0.136 -2.120", "Si -0.638 -1.732 -2.007", "Si -1.687 -1.630 0.091", "Si -0.101 -2.027 1.776", "Si 1.587 -0.398 1.684", "Si 2.649 -0.502 -0.408", "Si 0.638 1.725 2.015", "Si -0.984 2.141 0.367", "Si -2.651 0.487 0.412", "H 1.729 -0.119 -3.462", "H -0.054 -3.086 -2.210", "H -1.624 -1.478 -3.092", "H -2.758 -2.667 0.150", "H 0.496 -3.379 1.594", "H -0.765 -1.987 3.108", "H 2.594 -0.653 2.754", "H 3.726 0.521 -0.493", "H 3.261 -1.846 -0.592", "H 1.689 2.777 1.952", "H -0.007 1.783 3.355", "H -1.562 3.508 0.496", "H -3.341 0.531 1.730", "H -3.653 0.766 -0.652"], "held point 1": ["F -1.065 -3.332 -0.702", "Si -0.974 -1.860 0.017", "F -1.913 -2.121 1.323", "Si -1.938 -0.362 -1.508", "Si -0.937 -1.022 -3.533", "Si 1.400 -0.847 -3.346", "Si 1.903 1.410 -2.929", "Si 0.960 2.070 -0.879", "Si -1.364 1.870 -1.086", "Si 1.969 0.692 0.722", "Si 1.306 -1.534 0.442", "Si 2.245 -2.200 -1.615", "O -0.679 0.780 2.085", "N -0.278 0.262 3.352", "O -0.366 3.313 2.391", "O -3.241 0.455 2.074", "O -0.696 -2.346 3.987", "H -3.412 -0.572 -1.552", "H -1.335 -2.418 -3.862", "H -1.399 -0.137 -4.638", "H 2.018 -1.269 -4.638", "H 1.365 2.237 -4.046", "H 3.380 1.599 -2.894", "H 1.321 3.494 -0.622", "H -1.774 2.643 -2.294", "H -2.109 2.420 0.070", "H 1.973 1.193 2.115", "H 3.413 0.673 0.318", "H 1.767 -2.429 1.540", "H 1.941 -3.628 -1.904", "H 3.725 -2.045 -1.573", "H 0.734 0.425 3.438", "H -0.691 0.861 4.078", "H 0.589 3.447 2.468", "H -0.479 2.305 2.218", "H -2.224 0.574 2.054", "H -3.369 -0.497 1.960", "H -0.562 -1.377 3.717", "H -1.199 -2.722 3.249"], "intermediate 1": ["F 1.011 2.086 0.150", "Si -0.187 0.979 0.782", "F -1.403 -0.037 1.530", "Si -1.789 1.771 -0.768", "Si -3.310 0.041 -1.208", "Si -2.149 -1.867 -1.941", "Si -1.060 -1.307 -3.945", "Si 0.475 0.428 -3.563", "Si -0.713 2.300 -2.783", "Si 2.065 -0.346 -2.016", "Si 1.017 -0.900 0.007", "Si -0.521 -2.617 -0.421", "O 0.143 1.743 2.292", "N -0.389 1.244 3.525", "O 3.303 -0.728 3.581", "O 0.658 -1.227 4.009", "O 2.879 1.972 2.907", "H -2.538 2.973 -0.284", "H -4.121 -0.287 -0.002", "H -4.274 0.414 -2.286", "H -3.121 -2.968 -2.215", "H -0.351 -2.500 -4.490", "H -2.062 -0.884 -4.966", "H 1.153 0.766 -4.851", "H -1.688 2.689 -3.844", "H 0.218 3.452 -2.612", "H 2.743 -1.530 -2.623", "H 3.115 0.691 -1.808", "H 2.055 -1.395 0.961", "H 0.136 -3.813 -1.027", "H -1.172 -3.078 0.838", "H 3.075 1.038 3.144", "H -0.141 1.972 4.201", "H 3.554 -1.174 2.758", "H 2.350 -0.972 3.715", "H 0.232 -0.328 3.841", "H 0.278 -1.816 3.340", "H 1.940 1.951 2.625", "H -1.410 1.267 3.443"], "saddle 1": ["F -1.073 0.510 2.523", "Si 0.336 0.310 1.558", "F 1.029 -0.483 2.922", "Si -0.316 -1.659 0.385", "Si -2.650 -1.791 0.173", "Si -3.467 -0.003 -1.107", "Si -2.528 -0.127 -3.254", "Si -0.189 -0.027 -3.101", "Si 0.536 -1.833 -1.794", "Si 0.427 1.979 -2.055", "Si -0.469 2.075 0.113", "Si -2.800 2.031 -0.151", "O 1.967 0.337 0.792", "N 2.814 1.476 0.957", "O 3.607 -1.864 0.928", "O 2.311 -2.857 3.274", "O 1.178 2.132 2.872", "H 0.102 -2.908 1.100", "H -3.061 -3.069 -0.482", "H -3.307 -1.772 1.513", "H -4.955 -0.078 -1.216", "H -2.937 -1.396 -3.924", "H -3.037 0.996 -4.095", "H 0.400 -0.110 -4.472", "H 0.075 -3.097 -2.441", "H 2.025 -1.871 -1.797", "H 1.918 2.058 -2.015", "H -0.030 3.121 -2.902", "H -0.167 3.461 0.604", "H -3.492 2.211 1.158", "H -3.279 3.137 -1.035", "H 1.958 2.194 2.238", "H 2.924 1.893 0.027", "H 3.269 -2.327 1.721", "H 3.733 1.105 1.213", "H 1.781 -2.037 3.191", "H 2.995 -1.095 0.838", "H 0.669 2.945 2.729", "H 1.704 -3.566 3.014"], "intermediate 2": ["F -1.060 0.574 2.598", "Si 0.361 0.393 1.651", "F 1.009 -0.577 2.945", "Si -0.324 -1.577 0.445", "Si -2.655 -1.732 0.202", "Si -3.479 0.015 -1.127", "Si -2.524 -0.145 -3.265", "Si -0.186 -0.043 -3.093", "Si 0.517 -1.817 -1.734", "Si 0.420 1.974 -2.065", "Si -0.484 2.089 0.098", "Si -2.813 2.060 -0.198", "O 1.986 0.369 0.840", "N 2.832 1.511 0.985", "O 3.660 -1.802 0.912", "O 2.356 -2.908 3.194", "O 1.131 1.908 2.776", "H 0.061 -2.850 1.142", "H -3.053 -3.030 -0.423", "H -3.336 -1.685 1.530", "H -4.967 -0.065 -1.246", "H -2.926 -1.426 -3.916", "H -3.028 0.960 -4.131", "H 0.415 -0.150 -4.458", "H 0.048 -3.095 -2.351", "H 2.007 -1.871 -1.746", "H 1.912 2.050 -2.016", "H -0.022 3.108 -2.932", "H -0.200 3.500 0.541", "H -3.520 2.256 1.103", "H -3.283 3.159 -1.095", "H 1.959 2.106 2.200", "H 2.905 1.950 0.062", "H 3.321 -2.304 1.682", "H 3.764 1.152 1.214", "H 1.801 -2.100 3.129", "H 3.028 -1.048 0.842", "H 0.592 2.715 2.794", "H 1.772 -3.627 2.910"], "saddle 2": ["F -1.044 0.581 2.652", "Si 0.369 0.438 1.687", "F 1.056 -0.570 2.938", "Si -0.329 -1.542 0.478", "Si -2.657 -1.721 0.210", "Si -3.492 0.000 -1.147", "Si -2.507 -0.149 -3.272", "Si -0.172 -0.028 -3.070", "Si 0.512 -1.801 -1.699", "Si 0.398 1.999 -2.041", "Si -0.533 2.098 0.111", "Si -2.858 2.050 -0.208", "O 1.985 0.379 0.784", "N 2.847 1.481 1.027", "O 3.658 -1.810 0.912", "O 2.342 -2.927 3.180", "O 1.164 1.872 2.689", "H 0.045 -2.822 1.171", "H -3.037 -3.032 -0.399", "H -3.357 -1.661 1.529", "H -4.977 -0.101 -1.283", "H -2.891 -1.432 -3.931", "H -3.013 0.953 -4.142", "H 0.444 -0.136 -4.428", "H 0.029 -3.074 -2.318", "H 2.001 -1.874 -1.715", "H 1.888 2.097 -1.970", "H -0.046 3.123 -2.920", "H -0.275 3.518 0.550", "H -3.577 2.230 1.089", "H -3.334 3.150 -1.101", "H 2.102 1.988 2.031", "H 2.942 2.020 0.159", "H 3.310 -2.311 1.679", "H 3.772 1.116 1.278", "H 1.800 -2.110 3.119", "H 3.020 -1.064 0.821", "H 0.666 2.704 2.668", "H 1.750 -3.635 2.883"], "intermediate 3": ["F 1.143 0.538 -2.805", "Si -0.230 0.472 -1.749", "F -1.229 -0.183 -3.035", "Si 0.992 1.389 0.171", "Si 0.107 0.890 2.289", "Si 0.156 -1.426 2.649", "Si 2.416 -2.045 2.792", "Si 3.510 -1.494 0.790", "Si 3.259 0.800 0.379", "Si 2.449 -2.631 -0.962", "Si 0.225 -1.903 -1.190", "Si -0.788 -2.561 0.827", "O -1.704 0.461 -0.610", "N -2.944 0.047 -1.108", "O -4.370 2.398 -0.758", "O -2.050 3.802 -0.749", "O -0.699 2.112 -2.251", "H 1.046 2.895 0.164", "H 0.870 1.534 3.404", "H -1.296 1.381 2.428", "H -0.526 -1.790 3.930", "H 3.066 -1.352 3.944", "H 2.541 -3.510 3.050", "H 4.953 -1.870 0.896", "H 4.018 1.125 -0.868", "H 3.938 1.561 1.472", "H 2.560 -4.102 -0.712", "H 3.227 -2.379 -2.214", "H -0.330 -2.899 -2.178", "H -0.686 -4.027 1.108", "H -2.257 -2.270 0.800", "H -2.837 -0.249 -2.094", "H -3.292 -0.750 -0.555", "H -4.892 2.711 -1.512", "H -3.621 0.851 -1.042", "H -1.653 3.815 0.135", "H -3.561 2.976 -0.741", "H -0.024 2.516 -2.814", "H -1.485 3.166 -1.283"], "held point 2": ["F -1.122 0.162 3.450", "Si 0.192 0.272 2.342", "F 1.237 -0.497 3.402", "Si -0.819 -1.411 1.032", "Si -3.082 -1.160 0.423", "Si -3.599 -0.452 -1.764", "Si -2.107 -1.357 -3.328", "Si 0.063 -0.743 -2.682", "Si 0.447 -2.105 -0.815", "Si 0.143 1.557 -2.197", "Si -1.393 2.227 -0.531", "Si -3.317 1.876 -1.842", "O 1.430 0.417 1.033", "N 2.313 1.502 0.982", "O 4.723 0.417 1.805", "O 3.493 -1.891 2.600", "O 0.369 1.913 2.657", "H -0.857 -2.599 1.955", "H -3.710 -2.506 0.615", "H -3.773 -0.258 1.392", "H -4.984 -0.930 -2.071", "H -2.216 -2.843 -3.428", "H -2.447 -0.818 -4.679", "H 1.021 -1.126 -3.768", "H 0.034 -3.492 -1.193", "H 1.894 -2.192 -0.468", "H 1.567 1.804 -1.773", "H 0.092 2.226 -3.543", "H -1.222 3.726 -0.797", "H -4.541 2.470 -1.207", "H -3.425 2.293 -3.284", "H 1.964 2.251 1.605", "H 2.332 1.853 0.012", "H 4.377 -0.467 2.090", "H 3.280 1.190 1.270", "H 2.664 -1.481 2.916", "H 5.324 0.230 1.068", "H -0.218 2.265 3.340", "H 3.873 -2.324 3.381"], "intermediate 4": ["F -0.660 -1.734 3.354", "Si 0.404 -1.068 2.192", "F 1.662 -1.295 3.256", "Si -0.437 -2.537 0.560", "Si -2.643 -1.916 0.009", "Si -2.920 -0.427 -1.788", "Si -1.562 -1.096 -3.577", "Si 0.665 -0.950 -2.857", "Si 0.901 -2.731 -1.350", "Si 1.131 1.232 -2.105", "Si -0.262 2.218 -0.468", "Si -2.400 1.827 -1.374", "O 1.650 -0.613 0.926", "N 2.757 0.169 1.281", "O 2.103 2.789 1.996", "O 0.805 2.049 4.341", "O -0.234 0.464 2.370", "H -0.562 -3.895 1.178", "H -3.394 -3.156 -0.350", "H -3.313 -1.366 1.224", "H -4.356 -0.546 -2.197", "H -1.879 -2.483 -4.027", "H -1.810 -0.196 -4.742", "H 1.556 -1.262 -4.020", "H 0.502 -3.960 -2.104", "H 2.326 -2.935 -0.962", "H 2.552 1.182 -1.621", "H 1.234 1.994 -3.396", "H -0.124 3.649 -0.972", "H -3.466 2.342 -0.453", "H -2.709 2.493 -2.684", "H 3.277 -0.277 2.052", "H 1.704 2.665 2.890", "H 1.322 2.810 1.397", "H 3.377 0.228 0.462", "H 0.319 1.445 3.729", "H 2.497 1.155 1.570", "H -0.146 1.070 1.583", "H 0.136 2.664 4.677"], "saddle 3": ["F -2.427 1.279 -0.772", "Si -1.349 1.259 -2.100", "F -0.270 1.118 -3.452", "Si 0.387 2.333 -0.931", "Si 2.396 1.108 -0.845", "Si 2.771 -0.183 1.078", "Si 2.445 1.167 2.966", "Si 0.198 1.835 3.019", "Si -0.164 3.232 1.169", "Si -1.160 -0.076 3.142", "Si -0.907 -1.617 1.374", "Si 1.400 -2.078 1.252", "O -1.506 -0.455 -2.259", "N -2.363 -1.206 -1.434", "O -1.647 -3.899 -2.586", "O 0.576 -2.224 -2.734", "O -2.441 2.172 -2.992", "H 0.753 3.522 -1.769", "H 2.514 0.243 -2.053", "H 3.528 2.081 -0.917", "H 4.201 -0.620 1.034", "H 3.344 2.357 2.922", "H 2.786 0.405 4.202", "H -0.028 2.664 4.244", "H 0.684 4.441 1.400", "H -1.577 3.711 1.164", "H -0.868 -0.672 4.484", "H -2.578 0.391 3.224", "H -1.425 -2.888 2.020", "H 1.929 -2.862 2.412", "H 1.687 -2.927 0.051", "H -1.780 -1.324 -0.193", "H -2.409 -2.143 -1.863", "H -1.564 -4.495 -1.826", "H -0.779 -3.434 -2.638", "H 1.110 -2.311 -1.929", "H -0.035 -1.474 -2.556", "H -3.296 -0.780 -1.416", "H -2.137 2.351 -3.894"], "the products' complex": ["F 2.394 -3.154 0.111", "Si 1.169 -1.939 0.224", "F -0.059 -0.719 0.340", "Si 1.879 -0.932 -1.771", "Si 0.059 -0.554 -3.201", "Si -1.361 1.204 -2.568", "Si -0.139 3.175 -2.237", "Si 1.467 2.789 -0.577", "Si 2.932 1.115 -1.322", "Si 0.441 2.301 1.482", "Si -1.771 1.503 1.402", "Si -2.642 0.759 -0.652", "O 0.036 -3.202 0.194", "N -1.364 -3.005 0.421", "O -1.777 -2.999 3.176", "O 0.205 -1.142 3.958", "O 1.752 -1.449 1.732", "H 2.866 -1.756 -2.534", "H 0.549 -0.238 -4.576", "H -0.760 -1.795 -3.318", "H -2.325 1.421 -3.690", "H -1.055 4.278 -1.828", "H 0.530 3.590 -3.503", "H 2.268 4.036 -0.381", "H 3.601 1.633 -2.551", "H 4.004 0.921 -0.302", "H 0.404 3.585 2.243", "H 1.294 1.374 2.269", "H -2.641 2.635 1.841", "H -3.952 1.448 -0.847", "H -2.955 -0.695 -0.578", "H -1.626 -2.122 -0.028", "H -1.806 -3.745 -0.130", "H -1.113 -2.347 3.489", "H -1.665 -3.006 2.185", "H 0.758 -1.187 3.139", "H -1.939 0.432 2.422", "H -0.184 -0.255 3.946", "H 2.525 -1.958 2.017"]}, "notes_on_the_results": {"doubts": ["The highest point of the climb is held point 1, and no saddle, so the barrier is only a rough one."]}, "run_times": ["search by a learned potential (OrbMol-v2) plus a model of solvation (39 atoms): 1,052 s on 32 vCPUs (AMD EPYC).", "convergence of saddles, with the descents to their ends, by B3LYP-D4 in C-PCM water, in PySCF, 13 runs (39 atoms): 382 to 5,396 s each on 32 vCPUs (AMD EPYC, Intel Xeon).", "relaxation of the lowest candidates by B3LYP-D4 in C-PCM water, in PySCF, 8 runs (39 atoms): 1,126 to 2,647 s each on 32 vCPUs (AMD EPYC, Intel Xeon).", "vibrations by B3LYP-D4 in C-PCM water, in PySCF, 25 runs (26 to 39 atoms): 735 to 4,245 s each on 32 vCPUs (AMD EPYC, Intel Xeon).", "def2-TZVPD single points in PySCF, in four functionals in SMD water, and in ωB97M-V also in C-PCM and a vacuum, 15 runs (39 atoms): 1,106 to 2,487 s each on 16 vCPUs (AMD EPYC, Intel Xeon).", "search by a learned potential (OrbMol-v2) plus a model of solvation, 3 runs (13 to 31 atoms): 50 to 319 s each on 16 vCPUs (AMD EPYC).", "relaxation of the lowest candidates by B3LYP-D4 in C-PCM water, in PySCF, 2 runs (26 to 31 atoms): 85 to 1,062 s each on 16 vCPUs (AMD EPYC).", "relaxation of the lowest candidates by B3LYP-D4 in C-PCM water, in PySCF, 2 runs (5 to 13 atoms): 22 to 147 s each on 4 vCPUs (AMD EPYC).", "vibrations by B3LYP-D4 in C-PCM water, in PySCF, 2 runs (5 to 13 atoms): 15 to 181 s each on 4 vCPUs (AMD EPYC).", "search by a learned potential (OrbMol-v2) plus a model of solvation (5 atoms): 72 s on 4 vCPUs (AMD EPYC).", "def2-TZVPD single points in PySCF, in four functionals in SMD water, and in ωB97M-V also in C-PCM and a vacuum, 2 runs (26 to 31 atoms): 649 to 1,129 s each on 8 vCPUs (AMD EPYC, Intel Xeon).", "def2-TZVPD single points in PySCF, in four functionals in SMD water, and in ωB97M-V also in C-PCM and a vacuum, 2 runs (5 to 13 atoms): 28 to 122 s each on 4 vCPUs (AMD EPYC)."]}